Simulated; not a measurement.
{"formula": "Y2Pt4CuAl3", "space_group": "P-4m2", "property": "plasma frequency and Fermi velocity", "method": {"name": "r²SCAN", "program": "The DFT code and BoltzTraP2 26.3.1", "known_error": "In our tests on 28 metals, its plasma frequencies missed the measured ones by 13% in the median and were mostly too high, most of all in the magnets Fe and FeSn, at 1.7 and 2.6 times the measured."}, "notes": ["BoltzTraP2 interpolated the bands from 288 irreducible k-points. The sums over the Fermi surface are at 300 K, without spin–orbit coupling. The plasma frequency is Drude's, unscreened. All electrons are taken to have one mean free path λ, which isn't calculated. Correlations that make electrons heavier are left out."], "structure": {"cell": {"a": 4.072, "c": 10.805}, "sites": [["Y", "2g", 0, 0.5, 0.2571], ["Pt", "1a", 0, 0, 0], ["Pt", "1b", 0.5, 0.5, 0], ["Pt", "2g", 0, 0.5, 0.6426], ["Cu", "1c", 0.5, 0.5, 0.5], ["Al", "1d", 0, 0, 0.5], ["Al", "2g", 0, 0.5, 0.8687]], "relaxed_in": "r²SCAN", "starting_structure": "a calculated one from the Alexandria database"}, "values": {"plasma_frequency_eV": 4.14, "rms_fermi_velocity_1e5_m_per_s": 5.29, "resistivity_times_mean_free_path_1e-16_ohm_m2": 16.0, "lowest_plasma_frequency_eV": 3.08, "highest_plasma_frequency_eV": 4.58, "resistivity_times_mean_free_path_along_best_axis_1e-16_ohm_m2": 12.6, "resistivity_times_mean_free_path_along_worst_axis_1e-16_ohm_m2": 34.1}, "ground_state": {"method": "r²SCAN", "program": "dft", "energy_above_hull_meV_per_atom": 53, "magnetic_order": "none"}, "notes_on_the_results": {"notes": ["The plasma frequency is 4.58 eV in the ab plane and 3.08 along c, with a root mean square of 4.14. On their own k-mesh, these sums have 0.42 states per eV and atom at the Fermi level.", "The resistivity times λ is 12.6 × 10⁻¹⁶ Ω m² in the ab plane and 34.1 along c, with a harmonic mean of 16.0."]}, "run_times": {"this_property": ["r²SCAN single point with band energies (10 atoms, 256 k-points, bands at 50 k-points): 29 s on 4 vCPUs (AMD EPYC).", "r²SCAN single point with band energies, 4 runs (10 atoms, 256 k-points): from 13 s (bands at 126 k-points) to 26 s (bands at 320 k-points) on 16 vCPUs (AMD EPYC), summing to 77 s.", "BoltzTraP2, band interpolation and Boltzmann transport, 3 runs (10 atoms, 9 bands): from 5 s (50 irreducible k-points) to 6 s (288 irreducible k-points) on 4 vCPUs (AMD EPYC), summing to 17 s.", "Together these used 24 vCPU-minutes."]}}